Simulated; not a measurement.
{"formula": "MoPd6Ga", "space_group": "P4/mmm", "property": "plasma frequency and Fermi velocity", "method": {"name": "r²SCAN", "program": "The DFT code and BoltzTraP2 26.3.1", "known_error": "In our tests on 28 metals, its plasma frequencies missed the measured ones by 13% in the median and were mostly too high, most of all in the magnets Fe and FeSn, at 1.7 and 2.6 times the measured."}, "notes": ["BoltzTraP2 interpolated the bands from 598 irreducible k-points. The sums over the Fermi surface are at 300 K, without spin–orbit coupling. The plasma frequency is Drude's, unscreened. All electrons are taken to have one mean free path λ, which isn't calculated. Correlations that make electrons heavier are left out.", "These are the figures of the magnetic order that is given, and can change much with that order.", "The remaining notes are on the crystal's structure and ground state.", "r²SCAN can give a metal moments that are too large, or that the real one lacks, and can choose the wrong order."], "structure": {"cell": {"a": 3.897, "c": 7.796}, "sites": [["Mo", "1a", 0, 0, 0], ["Pd", "1c", 0.5, 0.5, 0], ["Pd", "1d", 0.5, 0.5, 0.5], ["Pd", "4i", 0, 0.5, 0.2473], ["Ga", "1b", 0, 0, 0.5]], "relaxed_in": "r²SCAN", "starting_structure": "a calculated one from the Alexandria database"}, "values": {"plasma_frequency_eV": 2.78, "rms_fermi_velocity_1e5_m_per_s": 3.16, "resistivity_times_mean_free_path_1e-16_ohm_m2": 22.6, "lowest_plasma_frequency_eV": 1.8, "highest_plasma_frequency_eV": 3.16, "resistivity_times_mean_free_path_along_best_axis_1e-16_ohm_m2": 17.7, "resistivity_times_mean_free_path_along_worst_axis_1e-16_ohm_m2": 50.9}, "ground_state": {"method": "r²SCAN", "program": "dft", "energy_above_hull_meV_per_atom": 45, "magnetic_order": "antiferromagnetic"}, "notes_on_the_results": {"notes": ["The plasma frequency is 3.16 eV in the ab plane and 1.80 along c, with a root mean square of 2.78. On their own k-mesh, these sums have 0.44 states per eV and atom at the Fermi level.", "The resistivity times λ is 17.7 × 10⁻¹⁶ Ω m² in the ab plane and 50.9 along c, with a harmonic mean of 22.6."]}, "run_times": {"this_property": ["r²SCAN single point with band energies, 11 runs (16 atoms, 392 k-points, spin-polarised): from 27 s (bands at 44 k-points) to 70 s (bands at 299 k-points) on 16 vCPUs, summing to 9.5 min.", "BoltzTraP2, band interpolation and Boltzmann transport, 4 runs (16 atoms, 26 bands): from 6 s (44 irreducible k-points) to 13 s (598 irreducible k-points) on 4 vCPUs (AMD EPYC), summing to 33 s.", "Together these used 2.6 vCPU-hours."]}}